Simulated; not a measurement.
{"formula": "Ce3SiN5", "space_group": "I4/mcm", "property": "relaxed structure and formation energy", "method": {"name": "r²SCAN", "program": "dft", "known_error": "On compounds other than oxides and halides in our tests, it missed measured formation enthalpies by 0.06 eV per atom and volumes by 1.6% on average. Its competing phases and elements may have used any of our builds. Put on one zero, their energies agreed within 0.13 meV per atom in nine of ten, but about one magnetic run in fifty ended in another state."}, "notes": ["A learned potential took the relaxation's first steps, and DFT finished it. No distortion of lower symmetry was looked for, except any that an order of spins or orbitals brings, so the crystal may be unstable against one.", "The hull is built from a list of measured and predicted phases of these elements, in the same method. Most of those were relaxed by a learned potential and then loosely by DFT, which in a few left the potential's cell as it was.", "A label such as Ce1 counts that element's sites, in the structure's order.", "The formation energy is relative to fcc Ce, diamond Si and N₂ molecules.", "Our list of phases has no other structure of this formula, so none was compared.", "r²SCAN leaves the 4f electron of trivalent Ce at the Fermi level, which can make an insulator a metal. A partly filled 4f shell has several states in r²SCAN, and a calculation can end in one that is up to 0.1 eV per atom above the lowest.", "r²SCAN can give a metal moments that are too large, or that the real one lacks, and can choose the wrong order.", "The moment on Ce is the spin alone, without the orbital moment, which opposes the spin and is usually larger."], "caution": "Some of these results are doubtful; see the notes after them.", "structure": {"cell": {"a": 6.605, "c": 10.964}, "sites": [["Ce", "4a", 0, 0, 0.25], ["Ce", "8h", 0.1804, 0.6804, 0], ["Si", "4b", 0, 0.5, 0.25], ["N", "4c", 0, 0, 0], ["N", "16l", 0.1425, 0.6425, 0.3527]], "relaxed_in": "r²SCAN", "before_relaxation": {"source": "a calculated one from the Alexandria database", "space_group": "I4/mcm", "cell": {"a": 6.601, "c": 11.01}, "sites": [["Ce", "4a", 0, 0, 0.25], ["Ce", "8h", 0.1787, 0.6787, 0], ["Si", "4b", 0, 0.5, 0.25], ["N", "4c", 0, 0, 0], ["N", "16l", 0.1441, 0.6441, 0.352]]}}, "values": {"formation_energy_eV_per_atom": -1.592, "energy_above_hull_meV_per_atom": 0, "cohesive_energy_eV_per_atom": 6.1, "band_gap_eV": 0.0, "states_at_fermi_level_per_eV_per_atom": 0.44, "unenhanced_sommerfeld_coefficient_mJ_per_K2_per_mol_of_atoms": 1.03, "density_g_per_cm3": 7.2, "volume_Å3_per_atom": 13.29, "magnetic_order": "ferromagnetic", "kind_of_order_is_decided_in_this_method": false, "net_moment_μB_per_formula_unit": 1.0, "dimensions_of_bonding": 3, "is_polar": false, "nearest_neighbours_Å": {"Si–N": 1.74, "Ce–N": 2.31}, "neighbours": {"Ce1": "10 N (2 at 2.74 and 8 at 2.78 Å), 4 Si at 3.30 Å and 8 Ce at 3.66 Å", "Ce2": "8 N (2 at 2.31, 2 at 2.42 and 4 at 2.69 Å), 2 Si at 3.22 Å and 9 Ce (1 at 3.37, 4 at 3.43 and 4 at 3.66 Å)", "Si": "4 N at 1.74 Å and 8 Ce (4 at 3.22 and 4 at 3.30 Å) [SiN₄ tetrahedron, angles 100 to 115°]", "N1": "6 Ce (4 at 2.42 and 2 at 2.74 Å)", "N2": "1 Si at 1.74 Å and 5 Ce (1 at 2.31, 2 at 2.69 and 2 at 2.78 Å)"}, "lowest_mixture_of_other_formulas": [{"formula": "Ce3N4", "space_group": "R-3m", "share_of_atoms": 0.518, "formation_energy_eV_per_atom": -1.582, "structure_is_by_analogy": true}, {"formula": "Ce3Si6N11", "space_group": "P4bm", "share_of_atoms": 0.37, "formation_energy_eV_per_atom": -1.502, "structure_is_from": "the Materials Project"}, {"formula": "CeN", "space_group": "Fm-3m", "share_of_atoms": 0.111, "formation_energy_eV_per_atom": -1.7, "structure_is_from": "the Materials Project"}], "energy_above_that_mixture_meV_per_atom": -26}, "notes_on_the_results": {"notes": ["The states at the Fermi level are averaged over about 0.1 eV. Its bands overlap so little that this average may be what gives it most of them, so they and the Sommerfeld coefficient are only rough.", "Through its 10 N, Ce1 shares faces with 8 Ce, edges with 4 Ce and 4 Si, and corners with 10 Ce. Through its 8 N, Ce2 shares faces with 9 Ce, edges with 2 Si, and corners with 6 Ce and 2 Si. Through its 4 N, Si shares edges with 8 Ce, and corners with 4 Ce.", "The relaxed crystal is itself among the listed phases, one from Alexandria.", "The magnetic order is undecided, since the lowest states are too close to rank with confidence.", "Any gap is under 0.05 eV, as the valence and conduction bands touch or nearly do."]}, "run_times": {"relaxation_and_ground_state": ["The learned potential PET-MAD, first guess at the structure, which DFT may not use (18 atoms): 11 s on 4 vCPUs (AMD EPYC).", "r²SCAN single point, 7 runs (18 atoms): from 24 s (200 k-points, light settings) to 99 s (75 k-points, spin-polarised, light settings) on 4 vCPUs, summing to 6.5 min.", "r²SCAN single point, 14 runs (spin-polarised): from 35 s (18 atoms, 6×6×6 k-mesh, light settings) to 10 min (36 atoms, 108 k-points, light settings) on 16 vCPUs, summing to 29 min.", "r²SCAN relaxation, 8 runs (spin-polarised): from 83 s (36 atoms, 96 k-points, 4 steps) to 6.8 min (18 atoms, 6×6×6 k-mesh, 15 steps) on 16 vCPUs, summing to 29 min.", "r²SCAN single point, 4 runs (36 atoms, spin-polarised): from 16 s to 68 s (both of those: 108 k-points, light settings) on 16 vCPUs, summing to 2.6 min.", "r²SCAN single point with band energies, 2 runs (18 atoms, 432 k-points, spin-polarised): 72 s (bands at 16 k-points) and 81 s (bands at 148 k-points) on 16 vCPUs (AMD EPYC).", "Together these used 17 vCPU-hours."]}}